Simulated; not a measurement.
{"formula": "SrSn2Se4", "space_group": "Cmcm", "property": "orbital make-up of the electronic states", "method": {"name": "r²SCAN+rVV10, with Löwdin's projections of the states", "program": "our DFT code", "known_error": "In our tests on 61 crystals, our DFT code and VASP agreed within 0.05 eV on a centre and 1 point on a share nine times in ten, but another choice of orbitals often changes a share by 10 to 60% of itself, and typically moves a centre by 0.1 eV, or by 0.3 for an early metal's d and 0.7 for a metal's p."}, "notes": ["Our DFT code projects the states on free atoms' orbitals, made orthogonal by Löwdin's method, and our own script averages over energy, so counts and shares are approximate.", "A shell's centre is the mean energy of the middle 80% of its filled states, over all its element's atoms, and its marks are the means around their 10% and 90% points. Its count includes its share of the bonds, so a formally empty shell has one too.", "Energies are from the Fermi level, and states are counted down to −17 eV. A shell may have gaps between its marks, so its centre is a mean and needn't be a level. Weight in a distant band can pull a mark far out, and the centre too.", "Densities of states are of both spins, and are converged to about 5%, except beside narrow peaks and in dips. Those at the Fermi level are averaged over about 0.1 eV, so beside a steep edge they take in its tail.", "The rest of the states lies in shells that aren't named, such as most elements' outer s, or in no orbital, as between the atoms. Most metals' empty p shells aren't projected on, so their neighbours' counts and shares take in part of that weight.", "The empty d shell of Sr is projected on for the shares, and not for the counts.", "The d shell of Sr is wide enough to take in part of the neighbours' states, so its weight at the Fermi level can be too high.", "These states are calculated without spin–orbit coupling, which would split Se 4p and Sn 5p."], "values": {"filled_shells": {"Sn 5s": {"electrons_per_atom": 1.6, "centre_eV": -6.88, "lower_mark_eV": -11.5, "upper_mark_eV": -1.0}, "Sn 5p": {"electrons_per_atom": 1.9, "centre_eV": null, "lower_mark_eV": null, "upper_mark_eV": -2.3}, "Se 4p": {"electrons_per_atom": 4.7, "centre_eV": -2.91, "lower_mark_eV": -5.8, "upper_mark_eV": -1.3}}, "states_at_the_fermi_level_per_eV_per_atom": 0.24, "mean_states_per_eV_per_atom_in_ranges_from_the_fermi_level": {"−1.5 to 0 eV": 0.28, "−0.3 to 0 eV": 0.26, "0 to 0.3 eV": 0.3, "0 to 1.5 eV": 0.19}, "shares_at_the_fermi_level_percent": {"Se 4p": 54, "Sn 5s": 29, "Sn 5p": 6, "Sr 4d": 5, "the rest": 5}, "states_at_the_fermi_level_per_eV_per_atom_of_its_element": {"Sr 4d": 0.081, "Sn 5s": 0.24, "Sn 5p": 0.052, "Se 4p": 0.23}}, "structure": {"cell": {"a": 4.146, "b": 13.097, "c": 13.898}, "sites": [["Sr", "4c", 0, 0.1065, 0.25], ["Sn", "8f", 0, 0.3675, 0.0653], ["Se", "4a", 0, 0, 0], ["Se", "4c", 0, 0.4339, 0.25], ["Se", "8f", 0, 0.2731, 0.6128]], "relaxed_in": "r²SCAN+rVV10", "starting_structure": "a calculated one from the Alexandria database"}, "ground_state": {"method": "r²SCAN+rVV10", "program": "our DFT code", "energy_above_hull_meV_per_atom": 50, "magnetic_order": "none"}, "notes_on_the_results": {"notes": ["Part of Sn 5p lies far down, among the s bands, which pull its lower mark down to −13.4 eV, and can pull its centre too, which comes out at −5.50 eV, so neither is given as a value.", "Within 1.5 eV of the Fermi level the density of states, per eV and atom and averaged over about 0.1 eV, is highest (0.80) at the lower end of that range. Within 1.5 eV of the Fermi level it is lowest (0.006) at +1.25 eV."]}, "run_times": {"this_property": ["Our DFT code, r²SCAN+rVV10 single point with density of states, 2 runs (14 atoms, 243 k-points, 1,445-point k-mesh for the density of states): 1.8 to 2.0 min each on 16 vCPUs (Intel Xeon).", "Of these, the runs added for the analysis of the shells (methods run: r²SCAN+rVV10) used 32 vCPU-minutes.", "Of these, the runs added for the analysis of the Fermi level (methods run: r²SCAN+rVV10) used 29 vCPU-minutes.", "A calculation may also rest on runs that weren't added for it."]}}